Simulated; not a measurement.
{"formula": "NaAlGe", "space_group": "P4/nmm", "property": "relaxed structure and ground state", "method": {"name": "PBE0", "program": "dft", "in_general": "The crystal is relaxed with density functional theory in a plane-wave PAW code, using PBE0, a hybrid functional with a quarter of exact exchange, with spin. DFT starts from a learned potential's guess (PET-MAD or PET-OMat) where that lies near the starting structure, and from the starting structure too where the guess goes far. A few collinear magnetic orders are tried wherever a moment survives, and the relaxation keeps the starting symmetry unless such an order lowers it. All this is at 0 K, for perfectly ordered crystals, without zero-point energy, spin–orbit coupling, a Hubbard U or long-range dispersion forces. Here r²SCAN relaxes each crystal first and searches its magnetic orders. PBE0 then relaxes it again on a coarser k-mesh, and its energy is corrected to the usual mesh by the change that r²SCAN shows between the two. In HSE06, where we tested it, that leaves an error of about 2 meV per atom in an insulator, and up to 20 in a metal. Where both functionals give a crystal no moments and a gap of over 0.15 eV, and r²SCAN shows that the coarser mesh displaces its structure, that is corrected in the same way."}, "notes": ["PBE0 began from r²SCAN's result, and ran on a coarser k-mesh. Its energy is corrected to the usual mesh by the change that r²SCAN shows between the two, which in a metal leaves it uncertain by 5 to 20 meV per atom."], "caution": "Some of these results are doubtful; see the notes after them.", "values": {"volume_Å3_per_atom": 21.23, "density_g_per_cm3": 3.2, "formation_energy_eV_per_atom": -0.231, "magnetic_order": "none"}, "structure": {"origin_choice": 2, "cell": {"a": 4.158, "c": 7.369}, "sites": [["Na", "2c", 0.25, 0.25, 0.3621], ["Al", "2a", 0.75, 0.25, 0], ["Ge", "2c", 0.25, 0.25, 0.7872]], "relaxed_in": "PBE0", "starting_structure": "a measured one from the Crystallography Open Database", "before_relaxation": {"space_group": "P4/nmm", "origin_choice": 2, "cell": {"a": 4.164, "c": 7.427}, "sites": [["Na", "2c", 0.25, 0.25, 0.382], ["Al", "2a", 0.75, 0.25, 0], ["Ge", "2c", 0.25, 0.25, 0.783]]}}, "measured": ["Measured at an unlisted temperature: a = 4.164 Å and c = 7.427 Å (Zeitschrift für Naturforschung B 34, 352, 1979; COD 7221266). The relaxed volume is 1.1% smaller. In the measured cell, the relaxed fractional coordinates put every atom within 0.15 Å of its measured place. One Na atom's 4 nearest Na in the measured crystal lie at a mean of 3.43 Å, and in the relaxed one the same atoms lie at a mean of 3.57 Å. One Na atom's 4 nearest Al in the measured crystal lie at a mean of 3.52 Å, and in the relaxed one the same atoms lie at a mean of 3.38 Å. Either the calculation or the measurement may be at fault, since published coordinates are often much less sure than the cell."], "notes_on_the_results": {"notes": ["Relaxed NaAlGe: space group P4/nmm, 6 atoms in the primitive cell, 21.23 Å³ per atom, 3.20 g/cm³", "Neighbours: Na has 5 Ge (1 at 3.13 and 4 at 3.14 Å), 4 Al at 3.38 Å and 4 Na at 3.57 Å. Al has 4 Ge at 2.60 Å, 4 Al at 2.94 Å and 4 Na at 3.38 Å. Ge has 4 Al at 2.60 Å and 5 Na (1 at 3.13 and 4 at 3.14 Å).", "DFT ends in this structure both from the starting structure and from a learned potential's guess. Those two relaxations were in r²SCAN, from whose result PBE0 went on.", "Formation energy: −0.231 eV per atom, from bcc Na (space group Im-3m), fcc Al (space group Fm-3m) and Ge (space group Fd-3m).", "Magnetism: no moments.", "r²SCAN had relaxed the crystal to 21.06 Å³ per atom.", "Band gap (PBE0): not settled. The run ends with no gap, but an unscreened hybrid keeps a slight overlap of bands that its start had, so a gap of a few tenths of an eV isn't ruled out."]}, "run_times": {"this_calculation": ["r²SCAN single point, 7 runs (6 atoms): from 5 s (108 k-points) to 9 s (720 k-points) on 4 vCPUs (AMD EPYC), summing to 54 s.", "r²SCAN relaxation, 2 runs (6 atoms): 10 s (128 k-points, 4 steps) and 14 s (294 k-points, 6 steps) on 4 vCPUs (Intel Xeon).", "PBE0 relaxation (6 atoms, 108 k-points, 4 steps): 48 s on 16 vCPUs (AMD EPYC).", "Together these used 18 vCPU-minutes."]}}